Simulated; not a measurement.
{"material": "amorphous Al₆₅Y₂₇Si₈ oxynitride with 11% N", "family": "amorphous high-κ oxides", "design": {"base": "Al", "second": "Y", "second_percent": 27, "third": "Si", "third_percent": 8, "fourth": null, "fourth_percent": 0, "nitrogen": 11}, "nominal_atomic_percent": {"Al": 26.43, "N": 6.53, "O": 52.82, "Si": 3.25, "Y": 10.98}, "method": "The learned potential PET-MAD-S 1.6 cooled 6 melts of about 100 atoms (starting temperature 3400 to 4100 K) at 75 to 91 K/ps, with its pressure corrected to DFT's, to 45% of their starting temperature, and then to 300 K in a few ps. r²SCAN+rVV10 then relaxed each glass's atoms and volume at 0 K. Springs kept the hot anions from pairing. So fast a quench leaves more disorder than a real glass has, and the composition may really crystallise or unmix. VASP then calculated the cells in r²SCAN+rVV10 at one k-point, without spin. A cell counts as relaxed if no force is over 0.15 eV/Å. A learned potential proposes how the ions follow a strain or a field, and directions in which it slides are pinned. That can leave one cell's modulus a fifth too high. The moduli are Voigt's averages, an upper bound. Neighbours are counted within 1.32 times the cation's usual distance to its three nearest anions, and their means are over the cations. The mean bond length averages each kind of bond's median. The formation energy is from the elements' crystals and molecules, whose runs had their own cutoff and k-meshes, with no correction. The electrons' responses are plain r²SCAN's. The spectrum is of independent electrons on a finer mesh, with the empty bands raised by HSE06's shift. Tauc's line is fitted where α is 30,000 to 200,000 per cm, and no gap is given where it ends well below the cells' lowest transitions. The index is at 633 nm, from ε∞ in a finite field, with that spectrum's dispersion.", "check_against_measurements": {"summary": "Against measurements on dense films and bulk glasses of oxides and oxynitrides, this method's mean error, and its root-mean-square error in a change, were: density 1% low and 5% (45 cases); Young's modulus 18% low and 21% (29 cases); index 1% high and 3% (34 cases); dielectric constant κ 3% low and 37% (76 cases); Tauc gap 13% low and 23% (31 cases, and 1 with no value). Over amorphous materials of all sorts, they were 1% high and 2% for 50 bond lengths, and 1% high and 13% for 53 coordination numbers. No formation energy or thermal conductivity was compared.", "properties": {"density": {"bar": "met", "least_change_taken_as_resolved": "12%"}, "Young's modulus": {"bar": "missed, with an error in a change of 21% (23% among films), against a bar of 11% and 64% for predicting no change", "least_change_taken_as_resolved": "26%"}, "refractive index": {"bar": "missed, with an error in a change of 4.1% among films, against a bar of 3.5% and 19% for predicting no change", "least_change_taken_as_resolved": "7%"}, "dielectric constant κ": {"bar": "missed, with an error in a change of 37% (45% among films), against a bar of 15% and 90% for predicting no change", "least_change_taken_as_resolved": "57%"}, "Tauc gap": {"bar": "missed, with an error in a change of 23%, against a bar of 9% and 39% for predicting no change", "least_change_taken_as_resolved": "26%"}, "mean bond length": {"bar": "missed, with an error in a change of 2.7% among films, against a bar of 2% and 22% for predicting no change", "least_change_taken_as_resolved": "4%"}, "mean coordination number": {"bar": "missed, with an error in a change of 13% (15% among films), against a bar of 10% and 69% for predicting no change", "least_change_taken_as_resolved": "17%"}}}, "density_g_per_cm3": {"mean": 3.726, "standard_error": 0.057, "cells": 6}, "youngs_modulus_gpa": {"mean": 135.683, "standard_error": 7.682, "cells": 6}, "refractive_index": {"mean": 1.794, "standard_error": 0.005, "cells": 4}, "static_dielectric_constant": {"mean": 10.504, "standard_error": 0.182, "cells": 4}, "tauc_gap_ev": {"mean": 5.044, "standard_error": 0.067, "cells": 4}, "mean_coordination": {"mean": 4.877, "standard_error": 0.068, "cells": 6}, "mean_bond_length_angstrom": {"mean": 1.981, "standard_error": 0.006, "cells": 6}, "formation_energy_ev_per_atom": {"mean": -3.152, "standard_error": 0.009, "cells": 6}, "reuss_lower_bound_on_youngs_modulus_gpa": 127.63, "neighbours": {"Al": {"N": {"number": 0.635, "median_distance_angstrom": 1.846}, "O": {"number": 3.692, "median_distance_angstrom": 1.796}}, "N": {"Al": {"number": 2.59, "median_distance_angstrom": 1.846}, "Si": {"number": 0.359, "median_distance_angstrom": 1.698}, "Y": {"number": 0.897, "median_distance_angstrom": 2.396}}, "O": {"Al": {"number": 1.852, "median_distance_angstrom": 1.796}, "Si": {"number": 0.196, "median_distance_angstrom": 1.644}, "Y": {"number": 1.233, "median_distance_angstrom": 2.32}}, "Si": {"N": {"number": 0.737, "median_distance_angstrom": 1.698}, "O": {"number": 3.263, "median_distance_angstrom": 1.644}}, "Y": {"N": {"number": 0.53, "median_distance_angstrom": 2.396}, "O": {"number": 5.924, "median_distance_angstrom": 2.32}}}, "spectrum": {"note": "Near and below the gap it includes the defect states that so fast a quench leaves.", "photon_energy_ev": [4.0, 4.5, 5.0, 5.5, 6.0, 6.5, 7.0, 7.5, 8.0], "epsilon_2": [0.0, 0.004, 0.029, 0.14, 0.325, 0.62, 1.07, 1.566, 2.132]}, "notes_on_the_results": {"remarks": ["HSE06's highest filled and lowest empty levels at Γ, which may be a defect's, lie 4.63, 4.16, 4.38, 4.55 eV apart in the cells. It puts the six levels on each side of the gap 1.02 eV further apart, on average, than r²SCAN does.", "Tauc's line is fitted to the cells' mean r²SCAN spectrum of independent electrons, raised by that much, where α is 30,000 to 200,000 cm⁻¹. α first reaches 10,000 cm⁻¹ at 5.25 eV and 100,000 cm⁻¹ at 6.55 eV.", "The cells' own indices are 1.791, 1.788, 1.810, 1.787, and those cells' mean density is 3.665 g/cm³."]}, "run_times": ["melt and quench on the learned potential PET-MAD-S 1.6 (with VASP's single points, to correct its pressure), 6 runs (98 to 101 atoms): 5,494 to 8,224 s each on 4 vCPUs (AMD EPYC).", "r²SCAN+rVV10 relaxation in VASP, 6 runs (98 to 101 atoms): 185 to 381 s each on 16 vCPUs (AMD EPYC, Intel Xeon).", "r²SCAN response to a field in VASP, 4 runs (98 to 101 atoms): 1,106 to 2,168 s each on 16 vCPUs (AMD EPYC, Intel Xeon).", "r²SCAN+rVV10 force constants in VASP, 4 runs (98 to 101 atoms): 488 to 614 s each on 16 vCPUs (AMD EPYC).", "r²SCAN+rVV10 elastic constants in VASP, 6 runs (98 to 101 atoms): 648 to 1,317 s each on 16 vCPUs (AMD EPYC, Intel Xeon).", "HSE06 levels in VASP, 4 runs (98 to 101 atoms): 112 to 220 s each on 16 vCPUs (AMD EPYC, Intel Xeon).", "r²SCAN optical spectrum in VASP, 4 runs (98 to 101 atoms): 384 to 833 s each on 16 vCPUs (AMD EPYC, Intel Xeon)."]}